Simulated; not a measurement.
{"formula": "Na4CoIr3S8", "space_group": "R-3m", "property": "refractive index and optical absorption", "method": {"name": "r²SCAN by independent particles, moved to HSE06's gap, without excitons, local fields, phonons or spin–orbit coupling", "program": "dft"}, "notes": ["The onsets share the error of HSE06's gap. In our tests on eight compounds of Cr, Fe, Co or Ni without moments, HSE06's gap was always wider than the measured one, by 0.5 to 2.3 eV, about as much as it lay above plain r²SCAN's.", "Coordinates of k are in the reciprocal axes of the conventional cell."], "caution": "Some of these results are doubtful; see the notes after them.", "structure": {"cell": {"a": 7.19, "c": 18.648}, "sites": [["Na", "3a", 0, 0, 0], ["Na", "9e", 0.5, 0, 0], ["Co", "3b", 0, 0, 0.5], ["Ir", "9d", 0.5, 0, 0.5], ["S", "6c", 0, 0, 0.2297], ["S", "18h", 0.1625, 0.8375, 0.5622]], "relaxed_in": "r²SCAN", "starting_structure": "a calculated one from the Alexandria database"}, "values": {"refractive_index_at_long_wavelengths": 2.87, "electronic_permittivity": 8.23, "refractive_index_at_589_nm": 3.25, "refractive_index_at_589_nm_by_polarisation": {"across c": 3.52, "along c": 2.63}, "birefringence_at_long_wavelengths": 0.539, "birefringence_at_589_nm": 0.886, "abbe_number": null, "onset_of_direct_absorption_at_1_per_μm_eV": 1.73, "onset_above_band_gap_eV": 0.04, "onset_of_direct_absorption_at_10_per_μm_eV": 2.41, "direct_absorption_at_589_nm_per_μm": 6.4, "efficiency_of_an_ideal_solar_cell_0.5_μm_thick_by_direct_absorption_percent": 26.9}, "ground_state": {"method": "r²SCAN", "program": "dft", "energy_above_hull_meV_per_atom": 19, "magnetic_order": "none"}, "notes_on_the_results": {"notes": ["The shift to HSE06's gap, of 0.91 eV, is probably set by d or f levels. It would then be false for the other transitions, and this spectrum far from the real one.", "Every transition is moved up by 0.91 eV, which makes the least direct gap 1.69 eV, as in HSE06. That is also its band gap. The calculated cell is nearly 4 copies of a smaller one, whose bands it folds together, so the least direct gap here may be an indirect gap of that smaller cell.", "The transition across r²SCAN's least direct gap, at the zone-boundary point k = (0, 0.5, 1) in this cell's folded zone, is weak: its Kane energy 2|p|²/m is 0.10 eV, as a mean over polarisations (0.01 across c and 0.29 along c). The first transition at that point whose mean Kane energy is 1 eV or more lies 1.43 eV higher.", "Some polarisation reaches 1 per μm at 1.69 eV, and at 1.88 eV all of them do, a spread of 0.18 eV. By axis, it is first reached at 1.88 eV across c and 1.69 eV along c.", "Up to 9 eV, the mean ε₂, smoothed by 0.1 eV, has peaks of 8.7 at 4.5 eV and 8.8 at 6.5 eV.", "Light of 589 nm lies above the direct gap, so the index there is the real part of a complex one, which we haven't tested and which can change fast with the wavelength. The mean index rises by 0.0408 from 656 to 486 nm, for an Abbe number of 55.1, which doesn't count, since the crystal absorbs at or near those wavelengths.", "Sunlight (AM1.5G) offers 22.7 mA/cm² above the band gap of 1.69 eV, of which a film 500 nm thick on a mirror, with no reflection at its front, absorbs 21.0. With only the radiative loss of a perfect absorber with that gap, a film's efficiency would be 26.9%. That is as uncertain as the absorption near the edge.", "The shift exceeds the gap that it corrects, so the strength of the absorption near the edge is uncertain. If p, d or f levels of Ir form a band edge, spin–orbit coupling mixes them, which can brighten a weak or forbidden transition, though not one that parity forbids, and can shrink the spread between polarisations.", "Spin–orbit coupling, which is left out, narrows the band gap by 0.05 eV, and may move the onsets by as much.", "If this gap lies between the filled and the empty d levels of Co, HSE06 may overstate it, since in pyrite it sets such levels over 1 eV farther apart than GW does (Zhang and Jiang, 2021, Front. Chem. 9, 747972). The onsets would then be too high, and the index too low.", "The remaining notes are on the crystal's structure and ground state.", "At its size, the gap in r²SCAN is typically 20 to 40% too narrow, by our tests, and can be under half the real one."], "on_the_method": {"known_error": "In our test on pyrite, in which so large a shift was set by d levels, this method put the edge of absorption over 1 eV too high."}}, "run_times": {"this_property": ["HSE06 single point (16 atoms, 4×4×4 k-mesh): 31 s on 16 vCPUs (Intel Xeon).", "r²SCAN single point with independent-particle optics (16 atoms, 5×5×5 k-mesh, 152 bands, k·p interpolation between the k-points): 2.1 min on 4 vCPUs (Intel Xeon).", "r²SCAN single point with independent-particle optics (16 atoms, 5×5×5 k-mesh, 1 k-point for the optics, 42 empty bands): 37 s on 4 vCPUs (Intel Xeon).", "Together these used 19 vCPU-minutes."]}}